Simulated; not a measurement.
{"material": "HfO2 with Si on 18.8% of the cation sites, stress-free", "wanted": "its permittivity, stiffness and piezoelectric constants", "series": ["Fluorite oxides with 6 Si on cation sites, in a cell of 32 formula units, stress-free: the host changes", "HfO2 with n Si on cation sites, in a cell of 32 formula units, stress-free: the number n changes", "HfO2 with 6 X on cation sites, in a cell of 32 formula units, stress-free: the element X changes"], "method": "Plane-wave PAW DFT in our DFT code, at 0 K, in a neutral periodic cell of 32 formula units, Hf26Si6O64, with a smooth cutoff centred at 570 eV (510 in HSE06). Structures were searched with the learned potential PET-MAD, and relaxed on the forces of r²SCAN+rVV10. The cations are in one fixed quasi-random arrangement. The search for the tetragonal phase leans against forms in which Hf and Zr lose their eighth bond, so such a form can lie lower. The cell's edges are relaxed and its angles held, but for the monoclinic one. Values in r²SCAN, PBEsol, LDA and HSE06 are each relaxed again in that functional, on its own lattice. Gaps are between the last filled and the first empty level on four k-points that include Γ, after a search for lower electronic states. Optical permittivities and Born charges are by perturbation theory, on k-points that our DFT code refines. The ions' harmonic response, the stiffness and the Berry phases are by finite differences on the k-point (¼, ¼, ¼), and in HSE06 on those four points.", "definitions": "Permittivities are relative and at fixed strain, stiffnesses are at fixed field, and piezoelectric constants are the proper ones. All are those of one domain, with no part from moving walls, hopping defects or a change of phase. Axes 1, 2 and 3 are x, y and z, which lie along or near each cell's a, b and c. In the polar phase a is the long axis, and c points along the polarisation as counted from the fluorite structure. The tetragonal phase has a cell like the fluorite's, and its fourfold axis is that of its largest shift, which is usually a. d33f is along c, with the plane across it clamped. A mean is a third of the trace. The effective polar frequency is that at which one vibration with all the Born charges' strength would give the ions' part of the permittivity. The shifts are means along axis 3, for a field or a strain along it, and linearity is tested only there. Coordinations are Hoppe's effective ones.", "known_errors": ["Mean errors of r²SCAN+rVV10 against measurements at room temperature, with marks that were set beforehand: monoclinic and polar fluorites' static permittivity, 17% on 4 values (mark 25%); bulk yttria-stabilised zirconia's static permittivity, 21% on 4 values (mark 20%) and 44% on 1 change with doping, which misses; doped tetragonal and cubic films' static permittivity, 41% on 6 values (mark 25%), which misses; yttria-stabilised zirconia's optical permittivity, 9% on 1 value (mark 10%).", "For HfO2 and its alloys alone, the sizes were off by these amounts: static permittivity −31 to +145% (8 values).", "For ZrO2 and its alloys alone, the sizes were off by these amounts: static permittivity −11 to +27% (6 values); optical permittivity +9% (1 value).", "Laboratories differ by up to about half on these permittivities. Stiffnesses, piezoelectric constants, strained films and uncompensated vacancies weren't checked against measurements.", "Against denser k-meshes, in one or two doped cells, the semilocal permittivities, stiffnesses and e33 moved by 0.2% at most, and the shears' e by under 2%, but the one k-point splits tetragonal HfO2's two equal principal values by up to 6%.", "In 16 polar cells VASP, along our DFT code's patterns of shifts, differed on average by 2.9% in the ions' part of ε33, 3.7% in e33 and 0.6% in C33.", "In 3 doped hafnias, the standard deviation between two or three quasi-random arrangements was 0 to 2% in the monoclinic phase's mean static permittivity, 1 to 5% in the polar one's, 18 to 39% in the tetragonal one's and 7 to 43% in e33.", "In 5 doped zirconias, the standard deviation between two or three quasi-random arrangements was 0 to 1% in the monoclinic phase's mean static permittivity, 1 to 10% in the polar one's, 2 to 7% in the tetragonal one's and 3 to 32% in e33."], "doubts": ["Some of these results are doubtful; see the notes after them."], "phases": {"polar orthorhombic (Pca2₁)": {"not_found": "It relaxed to a structure nearer to the tetragonal phase. It ended 0.44 Å rms from the pure tetragonal phase, with 6 atoms over 0.7 Å from its sites, and 38% of the way to the polar phase."}, "tetragonal (P4₂/nmc)": {"mean_static_permittivity": {"r²SCAN+rVV10": 23.4, "LDA": 25.9}, "static_permittivity's_principal_values": {"r²SCAN+rVV10": [18.4, 21.0, 30.7], "LDA": [19.2, 23.5, 35.2]}, "mean_optical_permittivity": {"r²SCAN+rVV10": 4.45, "LDA": 4.87}, "Hill_bulk_and_shear_moduli_GPa": {"r²SCAN+rVV10": [187, 69]}, "gap_eV": {"r²SCAN+rVV10": 4.58, "LDA": 4.01}, "lattice_constants_A": {"r²SCAN+rVV10": [5.207, 4.962, 5.008], "LDA": [5.137, 4.925, 4.953]}, "share_of_Hf_and_Zr_with_eight_bonds_of_those_that_vacancies_allow": {"r²SCAN+rVV10": 0.38, "LDA": 0.5}, "no_value": {"r²SCAN": "It distorted past our own limits for counting it as that phase. It ended 0.43 Å rms from the pure tetragonal phase, with 7 atoms over 0.7 Å from its sites, and 26% of the way to the Pbcn phase.", "PBEsol": "It distorted past our own limits for counting it as that phase. It ended 0.42 Å rms from the pure tetragonal phase, with 4 atoms over 0.7 Å from its sites, and 25% of the way to the Pbcn phase.", "HSE06": "It distorted past our own limits for counting it as that phase. It ended 0.44 Å rms from the pure tetragonal phase, with 7 atoms over 0.7 Å from its sites, and 26% of the way to the Pbcn phase."}, "what_explains_them_in_r²SCAN+rVV10": {"volume_per_cation_site_A3": 32.35, "density_g_per_cm3": 9.358, "by_element": {"Si": {"coordination": 4.2, "bond_A": 1.684, "bader_charge_e": 3.31, "mean_born_charge_e": 3.92, "shift_against_O_pm_per_MV_per_cm": 1.39}, "Hf": {"coordination": 6.3, "bond_A": 2.115, "bader_charge_e": 2.73, "mean_born_charge_e": 5.12, "shift_against_O_pm_per_MV_per_cm": 1.12}, "O": {"coordination": 2.5, "bond_A": 1.958, "bader_charge_e": -1.42, "mean_born_charge_e": -2.45}}, "largest_shear_stress_that_the_held_shape_leaves_GPa": 0.6, "anions'_mean_tetragonal_shift_along_a_b_c_A": [0.39, 0.09, 0.05], "effective_polar_frequency_per_cm": 289, "ions'_part_of_the_permittivity_33": {"linear": 24.2, "between fields of ±1 MV/cm": 28.5}}}, "monoclinic (P2₁/c)": {"mean_static_permittivity": {"r²SCAN+rVV10": 19.0, "r²SCAN": 20.2, "PBEsol": 18.9, "LDA": 18.1, "HSE06": 18.6}, "static_permittivity's_principal_values": {"r²SCAN+rVV10": [15.7, 19.3, 21.8], "r²SCAN": [16.9, 21.2, 22.5], "PBEsol": [16.1, 19.0, 21.6], "LDA": [15.3, 18.2, 20.9], "HSE06": [15.8, 18.6, 21.3]}, "mean_optical_permittivity": {"r²SCAN+rVV10": 4.38, "r²SCAN": 4.35, "PBEsol": 4.75, "LDA": 4.77, "HSE06": 4.11}, "Hill_bulk_and_shear_moduli_GPa": {"r²SCAN+rVV10": [206, 83]}, "gap_eV": {"r²SCAN+rVV10": 4.25, "r²SCAN": 4.26, "PBEsol": 3.67, "LDA": 3.63, "HSE06": 5.42}, "lattice_constants_A": {"r²SCAN+rVV10": [5.298, 5.035, 4.999], "r²SCAN": [5.316, 5.049, 5.014], "PBEsol": [5.29, 5.036, 5.018], "LDA": [5.236, 4.991, 4.978], "HSE06": [5.315, 5.056, 5.02]}, "what_explains_them_in_r²SCAN+rVV10": {"angles_deg": [90.0, 90.0, 98.2], "volume_per_cation_site_A3": 33.0, "density_g_per_cm3": 9.173, "by_element": {"Si": {"coordination": 4.9, "bond_A": 1.758, "bader_charge_e": 3.3, "mean_born_charge_e": 4.16, "shift_against_O_pm_per_MV_per_cm": 0.54}, "Hf": {"coordination": 6.2, "bond_A": 2.1, "bader_charge_e": 2.72, "mean_born_charge_e": 5.08, "shift_against_O_pm_per_MV_per_cm": 0.61}, "O": {"coordination": 2.6, "bond_A": 1.982, "bader_charge_e": -1.42, "mean_born_charge_e": -2.45}}, "largest_shear_stress_that_the_held_shape_leaves_GPa": 1.8, "effective_polar_frequency_per_cm": 331, "ions'_part_of_the_permittivity_33": {"linear": 15.1, "between fields of ±1 MV/cm": 15.1}}}}, "changes": {"from": "HfO2, stress-free", "the tetragonal phase's mean static permittivity": {"r²SCAN+rVV10": -56.2, "LDA": -30.3, "methods_agree_on_the_sign": "yes"}, "the monoclinic phase's mean static permittivity": {"r²SCAN+rVV10": 1.7, "r²SCAN": 2.6, "PBEsol": 0.7, "LDA": 0.6, "HSE06": 1.6, "methods_agree_on_the_sign": "yes"}}, "r²SCAN+rVV10_structure_of_the_tetragonal_phase": {"cell_A": [[10.415, 0.0, 0.0], [0.0, 9.923, 0.0], [0.0, 0.0, 10.015]], "fractional_positions": {"Si": "0.0031 0.0153 0.9872; 0.2353 0.5178 0.2297; 0.5526 0.2396 0.2469; 0.4926 0.4310 0.4738; 0.4998 0.7507 0.7773; 0.7526 0.4809 0.2484", "Hf": "0.0045 0.0112 0.4805; 0.0119 0.2542 0.2315; 0.9957 0.2523 0.7431; 0.9926 0.5237 0.9976; 0.0080 0.5031 0.4819; 0.9976 0.7850 0.2306; 0.9971 0.7681 0.7525; 0.2757 0.0297 0.2574; 0.2584 0.0104 0.7681; 0.2473 0.2722 0.9926; 0.2478 0.2436 0.5172; 0.2616 0.5159 0.7407; 0.2609 0.7612 0.0008; 0.2275 0.7644 0.4804; 0.5061 0.0017 0.0234; 0.4892 0.9884 0.5254; 0.5288 0.2614 0.7461; 0.4866 0.5009 0.0053; 0.4916 0.7162 0.2853; 0.7303 0.9753 0.2792; 0.7414 0.9948 0.7669; 0.7487 0.2524 0.9973; 0.7661 0.2422 0.4875; 0.7719 0.5110 0.7532; 0.7342 0.7442 0.0335; 0.7586 0.7242 0.5147", "O": "0.1778 0.1578 0.1468; 0.1140 0.1549 0.3847; 0.1427 0.1158 0.6373; 0.0956 0.1098 0.8898; 0.0827 0.3696 0.0777; 0.1522 0.4144 0.3257; 0.1002 0.3625 0.5935; 0.1650 0.3468 0.8272; 0.1520 0.6299 0.1326; 0.0626 0.6647 0.3783; 0.1670 0.6123 0.5965; 0.0895 0.6088 0.8488; 0.0826 0.9015 0.0787; 0.1406 0.9002 0.3421; 0.0765 0.8582 0.5905; 0.1686 0.8466 0.8384; 0.4402 0.1330 0.1784; 0.3517 0.1013 0.4243; 0.3902 0.1502 0.6599; 0.3466 0.1041 0.9244; 0.3217 0.4241 0.1241; 0.4493 0.3320 0.3509; 0.3640 0.4124 0.5742; 0.4046 0.3657 0.8652; 0.4207 0.6625 0.1123; 0.3105 0.6180 0.3359; 0.4074 0.6549 0.6888; 0.3220 0.5912 0.9140; 0.3414 0.9064 0.1149; 0.3921 0.8590 0.3793; 0.3254 0.9018 0.6100; 0.4149 0.8537 0.8802; 0.6723 0.1191 0.1367; 0.6045 0.1232 0.3746; 0.6456 0.1122 0.6248; 0.5956 0.1384 0.8874; 0.5692 0.3368 0.1038; 0.6813 0.3492 0.3194; 0.6007 0.3596 0.5731; 0.6518 0.3950 0.8662; 0.6558 0.5845 0.1600; 0.5441 0.5747 0.4202; 0.6611 0.6251 0.6462; 0.5819 0.6593 0.8936; 0.5929 0.8569 0.1638; 0.6328 0.8546 0.4218; 0.5708 0.8720 0.6888; 0.6702 0.9060 0.9310; 0.9271 0.1312 0.0775; 0.8652 0.1124 0.3449; 0.8984 0.1231 0.6014; 0.8314 0.1616 0.8383; 0.8393 0.3943 0.1361; 0.9198 0.3484 0.3870; 0.8472 0.3670 0.6315; 0.9059 0.3908 0.8774; 0.8995 0.6456 0.1241; 0.8105 0.5773 0.3695; 0.9123 0.6196 0.6216; 0.8444 0.6561 0.8794; 0.8381 0.8816 0.1403; 0.8839 0.8622 0.3872; 0.8300 0.8570 0.6519; 0.9225 0.9224 0.8779"}}, "notes_on_the_results": {"doubts": ["In every method the tetragonal cell has distorted with the cell's own period, and only 38 to 50% of the Hf and Zr that could have eight bonds keep them. That can halve its permittivity.", "In r²SCAN+rVV10, r²SCAN and HSE06 the monoclinic cell lies 25 to 26% of the way from the pure phase to the polar phase, so its permittivity can be far from an undistorted one's."]}, "run_times": ["one phase's search with PET-MAD, and its r²SCAN+rVV10 relaxations in our DFT code, 3 runs (96 atoms): 308 to 697 s each on 4 vCPUs (AMD EPYC).", "one phase's search with PET-MAD, and its r²SCAN+rVV10 relaxations in our DFT code, 3 runs (96 atoms): 367 to 1,056 s each on 8 vCPUs (AMD EPYC, Intel Xeon).", "r²SCAN+rVV10 relaxations and responses to fields and strains, for 2 phases, in our DFT code (96 atoms): 3,050 s on 8 vCPUs (AMD EPYC).", "the phases relaxed again in r²SCAN, in our DFT code, with steps from PET-MAD (96 atoms): 169 s on 4 vCPUs (AMD EPYC).", "r²SCAN relaxations and responses to fields and strains, for 1 phase, in our DFT code (96 atoms): 775 s on 8 vCPUs (AMD EPYC).", "the phases relaxed again in PBEsol, in our DFT code, with steps from PET-MAD (96 atoms): 129 s on 4 vCPUs (AMD EPYC).", "PBEsol relaxations and responses to fields and strains, for 1 phase, in our DFT code (96 atoms): 455 s on 8 vCPUs (AMD EPYC).", "the phases relaxed again in LDA, in our DFT code, with steps from PET-MAD (96 atoms): 159 s on 4 vCPUs (AMD EPYC).", "LDA relaxations and responses to fields and strains, for 2 phases, in our DFT code (96 atoms): 1,034 s on 8 vCPUs (AMD EPYC).", "HSE06 relaxations and responses to fields and strains, for 2 phases, in our DFT code (96 atoms): 225 s on one H100."]}